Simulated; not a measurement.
{"formula": "La4CoAu3", "space_group": "P4/mmm", "property": "Mössbauer parameters", "of": {"nucleus": "197Au"}, "method": {"name": "r²SCAN", "program": "dft", "known_error": "Those of linear gold(I) were 11 to 38% too small, and those of square-planar gold(III) up to 1.9 mm/s off, most of all where the measured one is near zero. These runs use the DFT code's usual PAW data, as the ground state did."}, "notes": ["The hyperfine field rests on the calculated magnetic order, leaves out its orbital and dipolar parts, which can be as large, and isn't given as a value. It has hardly been tested at this nucleus, and may be several times off.", "Spin–orbit coupling is left out, which can move the gradients at and beside Au. In our tests it moved some heavy elements' by next to nothing, and Bi's in Bi₂Se₃ by over half.", "The gradients are those of the magnetic state, whose order, uneven filling of the orbitals or slight distortion can give a site a gradient or an asymmetry that the structure's symmetry forbids.", "The line was fitted to shifts from −1.47 to +2.45 mm/s, so one outside that range may be further off.", "The remaining notes are on the crystal's structure and ground state.", "r²SCAN puts the magnetic metals Cr, Fe and Co too low in energy beside many of their compounds, so one that has been made can seem unstable, most of all where that element is among its competing phases.", "r²SCAN can give a metal moments that are too large, or that the real one lacks, and can choose the wrong order."], "caution": "Some of these results are doubtful; see the notes after them.", "structure": {"cell": {"a": 3.712, "c": 15.046}, "sites": [["La", "2g", 0, 0, 0.1153], ["La", "2g", 0, 0, 0.3724], ["Co", "1c", 0.5, 0.5, 0], ["Au", "1d", 0.5, 0.5, 0.5], ["Au", "2h", 0.5, 0.5, 0.2443]], "relaxed_in": "r²SCAN", "starting_structure": "a guess, made by putting other elements into a known structure and scaling its cell"}, "values": {"sites": {"Au1": {"isomer_shift_mm_per_s": null, "quadrupole_splitting_mm_per_s": 0.08, "contact_hyperfine_field_T": null}, "Au2": {"isomer_shift_mm_per_s": null, "quadrupole_splitting_mm_per_s": -0.75, "Vzz_1e21_V_per_m2": -7.08, "asymmetry": 0, "Vzz_axis": "along c", "contact_hyperfine_field_T": null}}}, "ground_state": {"method": "r²SCAN", "program": "dft", "energy_above_hull_meV_per_atom": 85, "magnetic_order": "antiferromagnetic"}, "notes_on_the_results": {"notes": ["The parameters are for atoms at rest. Velocities are for the γ ray of 77.3 keV. The splitting has the sign of eQVzz, for the ground level's tabulated quadrupole moment Q of +547 mb (Stone, IAEA, INDC(NDS)-0833, 2021). A site's number counts its element's sites in the structure's order.", "At Au1 the isomer shift comes out as +6.79 mm/s.", "At Au1, a coarser mesh of k-points changes the quadrupole splitting by 0.08 mm/s.", "So its gradient, in 10²¹ V/m², isn't given as a value: Vzz = +0.78 along c and η = 0.", "At Au1 the calculation gives a contact hyperfine field of zero.", "At Au2 the isomer shift comes out as +6.71 mm/s.", "At Au2, a coarser mesh of k-points changes the quadrupole splitting by 0.07 mm/s.", "At Au2 the calculation gives a contact hyperfine field of size 7.8 T.", "By Löwdin's projections in the DFT code, Au1's d orbitals hold 9.59 electrons, and dxy + dx²−y² − (dxz + dyz)/2 − dz² is +0.01, with z along the axis of Vzz; Au2's d orbitals hold 9.60 electrons, and dxy + dx²−y² − (dxz + dyz)/2 − dz² is +0.01, with z along the axis of Vzz. These counts move charge from anions to cations, so they compare only between sites with like neighbours, and to about 0.03 electron. A positive imbalance makes Vzz more positive, but uneven p orbitals, which aren't counted, often outweigh it.", "The isomer shift is against a source in Pt, from the density at the nucleus by a straight line that is fitted to the measured shifts of 12 sites. It misses those by nearly a fifth of their range, so the shift isn't given as a value."]}, "run_times": {"this_property": ["r²SCAN single point with electric field gradients (16 atoms, 576 k-points, spin-polarised): 2.9 min on 16 vCPUs (Intel Xeon).", "r²SCAN single point with electric field gradients on a coarser k-mesh as a check (16 atoms, 242 k-points, spin-polarised): 4.3 min on 4 vCPUs (Intel Xeon).", "r²SCAN single point (16 atoms, 242 k-points, spin-polarised): 1.9 min on 16 vCPUs (AMD EPYC).", "Together these used 94 vCPU-minutes."]}}